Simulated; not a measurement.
{"material": "amorphous Si₅₃Ba₃₁B₁₆ oxynitride with 38% N", "nominal_atomic_percent": {"B": 6.8, "Ba": 13.18, "N": 21.85, "O": 35.65, "Si": 22.53}, "how_its_cells_were_made": "The learned potential PET-MAD-S 1.6 cooled 6 melts of about 99 atoms (starting temperature 4100 to 4400 K) at 110 to 120 K/ps, with its pressure corrected to DFT's, to 45% of their starting temperature, and then to 300 K in a few ps. VASP, in r²SCAN+rVV10 without spin, then relaxed each glass's atoms and volume at 0 K. Springs kept the hot anions from pairing. So fast a quench leaves more disorder than a real glass has, and the composition may really crystallise or unmix.", "caution": "Some of these results are doubtful; see the notes after them.", "cell": "Number 3 of 6. One cell's values scatter about the glass's.", "atoms_in_the_cell": {"B": 7, "Ba": 13, "N": 21, "O": 34, "Si": 21}, "structure": {"method": "A learned potential's quench, last relaxed in r²SCAN+rVV10 by our DFT code.", "cubic_cell_side_angstrom": 11.297, "positions_angstrom": {"B": [[2.92, 1.28, 6.52], [6.83, 3.52, 1.71], [8.42, 3.22, 7.1], [2.67, 1.16, 10.64], [1.72, 5.34, 6.54], [2.6, 10.6, 10.8], [9.14, 11.06, 7.26]], "Ba": [[6.32, 0.13, 0.69], [4.42, 4.06, 9.92], [0.8, 2.66, 8.29], [1.06, 3.17, 3.85], [6.11, 1.05, 5.53], [9.32, 1.0, 2.61], [0.41, 9.1, 6.76], [10.8, 10.52, 10.64], [10.0, 5.87, 6.54], [4.22, 7.97, 11.23], [7.26, 7.7, 8.68], [9.09, 3.94, 10.76], [0.99, 6.33, 1.35]], "N": [[5.35, 6.39, 1.87], [0.77, 1.07, 1.59], [7.76, 7.52, 2.01], [8.67, 8.16, 4.48], [3.22, 0.33, 0.39], [3.1, 5.32, 6.24], [5.83, 7.64, 4.2], [7.72, 5.6, 4.19], [7.71, 3.56, 6.05], [3.7, 5.44, 3.48], [3.94, 1.01, 7.36], [5.42, 5.2, 5.74], [5.34, 3.55, 1.94], [0.64, 6.78, 10.12], [2.43, 0.21, 9.55], [9.18, 2.87, 8.14], [4.15, 2.93, 4.58], [7.68, 4.77, 1.68], [4.57, 7.86, 6.68], [4.64, 9.75, 8.97], [9.42, 10.15, 6.28]], "O": [[2.93, 7.52, 8.84], [9.99, 6.07, 3.04], [6.78, 9.42, 5.99], [3.33, 5.16, 0.7], [10.16, 8.56, 8.91], [7.57, 6.22, 6.79], [5.05, 5.89, 8.41], [3.38, 8.11, 3.1], [8.67, 9.95, 0.84], [2.75, 9.83, 7.39], [10.9, 2.03, 10.6], [9.55, 3.49, 3.42], [2.15, 2.42, 10.8], [10.32, 8.53, 2.35], [0.83, 4.39, 6.14], [2.04, 9.46, 11.09], [10.04, 0.28, 8.28], [2.68, 10.72, 2.93], [6.71, 6.35, 10.89], [1.78, 1.45, 5.99], [2.25, 4.83, 9.06], [9.45, 6.04, 9.18], [0.39, 3.82, 1.14], [5.45, 1.04, 3.04], [4.52, 9.89, 4.66], [8.12, 1.25, 10.15], [9.68, 7.59, 0.05], [4.94, 9.67, 1.85], [1.17, 6.41, 7.35], [7.94, 10.86, 4.1], [7.92, 0.47, 7.52], [0.05, 7.59, 4.73], [3.07, 2.06, 2.38], [7.47, 2.38, 1.43]], "Si": [[8.79, 4.85, 3.09], [4.06, 4.55, 4.96], [7.43, 7.25, 3.72], [8.74, 1.32, 8.71], [5.41, 8.72, 5.43], [4.57, 2.36, 3.04], [3.95, 9.7, 3.09], [7.08, 5.12, 5.72], [10.35, 7.22, 9.82], [3.78, 8.64, 7.99], [0.67, 2.39, 0.47], [1.72, 6.34, 8.94], [4.56, 6.96, 3.28], [10.14, 7.63, 3.72], [4.55, 6.09, 6.91], [6.92, 6.27, 1.17], [3.56, 10.97, 8.36], [9.02, 8.45, 1.29], [8.25, 9.71, 5.16], [2.39, 0.65, 1.89], [4.36, 4.97, 1.91]]}}, "density": {"method": "The volume that VASP's r²SCAN+rVV10 gave after the learned potential's quench.", "known_error": "It was 4% from the measured density (root mean square) in 45 oxide glasses and dense films.", "g_per_cm3": 3.79}, "thermal_conductivity": {"method": "Calculated by the harmonic theory of Allen and Feldman, in r²SCAN+rVV10 without spin, by our plane-wave PAW DFT code. That relaxed the cell's atoms again at its volume, to 0.003 eV/Å, and found its force constants by perturbation theory, at 500 eV and Γ. They were interpolated to 4×4×4 wavevectors, with the long-ranged forces of the Born charges. A mode's diffusivity sums its couplings to the others by the heat flux, and we gave that sum's delta function a Gaussian's standard deviation of 1.4 meV, which is four spacings of the lower half of the modes. The modes have Bose–Einstein statistics, and the structure is frozen at every temperature. Anharmonicity, the long free paths of sound waves, any electrons' heat and a film's interfaces are left out.", "known_error": "It usually reads low, and it failed its check on films. For about 55 bulk oxide glasses at room temperature, it gave a median 0.8 of the measured value, and 0.65 to 1.1 for eight in ten. About a quarter of those were measured as diffusivities, which we multiplied by our own heat capacities. For 19 oxide and nitride films the median was 0.8 too, but that range was 0.5 to 1.6, and it predicted the changes between one laboratory's films no better than assuming none. In–Zn and In–Ga–Zn oxides read 0.45 to 0.75, and no oxide of Hf or Zr could be checked. Other temperatures are nearly unchecked, and the cold values can be much lower still, as Si₃N₄'s was at 100 K.", "cautions": ["Some of these results are doubtful; see the notes after them."], "at_300_k_w_per_m_k": 0.493, "along_x_y_and_z_at_300_k_w_per_m_k": [0.439, 0.52, 0.52], "by_temperature_w_per_m_k": {"100 K": 0.279, "150 K": 0.36, "200 K": 0.417, "250 K": 0.46, "300 K": 0.493, "400 K": 0.54, "500 K": 0.569, "600 K": 0.588}, "notes_on_the_results": {"cautions": ["In this cell, some interpolated modes away from Γ are imaginary, and are left out."]}}, "dielectric_response": {"method": "Perturbation theory in r²SCAN+rVV10 by our DFT code, on a shifted 2×2×2 mesh, with the ions' part from the harmonic modes at Γ. One soft mode can dominate that part in a cell.", "known_error": "These weren't themselves checked against measurements. In 356 oxide cells both constants were a median 2% above those of a method in VASP, whose static constant erred by about 25% against measured oxides. That one was 1.6 to 1.8 times too high for five of nine films with much La or Zr, and only 0.4 to 0.6 of the four highest measured constants, those of Nb₂O₅, SrTa₂O₆, LaLuO₃ and a bismuth borate.", "electronic_dielectric_constant": 3.09, "static_dielectric_constant": 10.2, "mean_born_charges_e": {"B": 1.76, "Ba": 2.68, "N": -2.18, "O": -1.9, "Si": 3.01}}, "notes_on_the_results": {"caution": ["In this cell, as last relaxed in r²SCAN+rVV10 by our DFT code, boron has only two neighbours within 2 Å at 2 of 7 sites. The learned potential's fast quench often leaves such atoms, which a real glass needn't have. In r²SCAN+rVV10, cells with them typically have a harmonic mode at 1,800 to 2,100 cm⁻¹, which cells without them lack."]}, "run_times": ["r²SCAN+rVV10 relaxation, perturbation theory with a field and Allen–Feldman sums in our DFT code (96 atoms): 598 s on 16 vCPUs (AMD EPYC)."]}